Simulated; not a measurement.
{"material": "amorphous SiO₂/largely crystalline HfO₂ with an oxide layer of 75% Ti and 25% Mo", "family": "dipole layers between amorphous silica and largely crystalline hafnia", "design": {"dopant": "Ti", "codopant": "Mo", "share": 25}, "added_cations_1e14_per_cm2": {"Mo": 1.81, "Ti": 5.44}, "method": "Learned potentials made this structure. NEP89 quenched the two films, and PET-MAD relaxed them, and then, with every mass set to 25 u, melted the middle of the stack at 5000 K, held it at 3200 K for 4.5 ps, cooled it to 1400 K in 9 ps and then to 100 K, and relaxed it. r²SCAN at 500 eV (PAW, Γ point, dipole correction) then relaxed it for up to 12 steps, towards 0.12 eV/Å. Atoms tagged 0 stayed where the potentials put them, and those tagged 2 moved as one body. The undoped stacks' and crystalline oxides' values were calculated beforehand in the DFT code, with the same PAW files. A threshold shift is the vacuum step of a blank, which is the same stack with a layer of HfO₂, less this stack's.", "check_against_measurements": "This method missed its check: for six elements, differences between mean shifts were 0.32 V off, where 0.25 was allowed and predicting no change gives 0.44. That supports a large change's direction, and not its size. The other quantities are unchecked. No measured shift was compared for Mo. Measured with Ti alone, in other stacks: about +0.25 V for 1 nm of its oxide (Maeng et al., Applied Physics Letters 96, 082905, 2010).", "limits": "There is no silicon channel, gate metal or fixed charge, and the layer was put at the interface by hand. The potentials have no explicit long-range electrostatics. PET-MAD's energies favour large dipoles more than r²SCAN's do, so it probably exaggerates differences between layers. The slab's free faces can set its gap. The melt's height is fixed by an assumed volume for each oxide, which the added thickness mostly repeats.", "note": "This is one small glass. Its step scatters from glass to glass by 0.6 to 1.2 V, depending on the layer, so only the mean of many is a prediction. A state's shares are as the DFT code divides it among the atoms, and another division would give other shares.", "zero_of_the_shifts": "The blank only adds HfO₂ to HfO₂, which should shift nothing, yet its vacuum step lies 0.26 ± 0.05 V from that of the stack with no layer, for an unknown cause. So the zero of these shifts is unsure by about that much, and those from the blank were mostly more negative than the measured ones. This layer's mean shift is negative from the blank and positive from the stack with no layer, so the calculation doesn't show which way it moves a threshold.", "threshold_shift_of_all_cells_V": {"mean": -0.128, "standard_error": 0.061, "cells": 125, "mean_from_the_stack_with_no_layer": 0.131}, "r2SCAN": {"vacuum_step_hafnia_less_silica_eV": -0.931, "slab_gap_eV": 2.144, "highest_filled_state_shares": {"O": 0.95, "Si": 0.0, "Hf": 0.05, "Mo": 0.0, "Ti": 0.0}, "lowest_empty_state_shares": {"O": 0.37, "Si": 0.0, "Hf": 0.03, "Mo": 0.59, "Ti": 0.01}, "threshold_shift_V": 0.384, "largest_force_left_eV_per_angstrom": 0.09, "dopants": {"Mo": {"effective_coordination_number": 4.06, "oxygen_bond_angstrom": 1.785, "share_of_its_oxygens_on_Si": 0.11, "share_of_its_oxygens_on_Hf": 0.56}, "Ti": {"effective_coordination_number": 4.28, "oxygen_bond_angstrom": 1.886, "share_of_its_oxygens_on_Si": 0.25, "share_of_its_oxygens_on_Hf": 0.45}}, "Si_O_Si_bridges": 43, "oxygens_on_one_Si": 10, "O_O_bonds": 0}, "structure_from_the_learned_potentials": {"cell_angstrom": [10.5, 10.5, 30.0], "elements": "O O Si Si O O O O O Si O O O Si Si Si O O Si O Si O O Si O Si O Si O O O O O O O Si Si O Si O Si Si Si O O O Si Si O Si O O O O Si O O Si O O O O O O Si O O O O O Si O Hf O O O O Hf Hf Hf O O O O O Hf O Hf O Hf O O O O Hf Hf O O Hf O O O Hf Hf Hf O O O O Hf O O Hf O O Hf Hf O O O O O O O O Hf O Hf O O O O Hf O O O Hf Hf O Hf O O Hf O Mo O O O O O O O O O O O O Ti O O Ti O Ti Ti O O Mo O Ti Ti", "tags": "01011100010100111110101100111011011000000010000101000001101110110101001122121222111121212111222212121112122211222112112212211112111212212221121211111111111111111111111111", "positions_angstrom": [[4.548, 9.423, 6.533], [9.603, 3.662, 9.705], [1.286, 8.733, 9.143], [1.505, 1.036, 10.162], [3.349, 10.073, 17.577], [4.737, 9.445, 12.533], [8.358, 1.677, 8.704], [8.595, 7.397, 7.997], [8.01, 4.345, 7.809], [4.724, 6.701, 10.433], [7.079, 8.586, 6.044], [0.819, 1.792, 11.436], [4.397, 6.359, 8.92], [4.321, 5.8, 7.424], [6.035, 8.622, 12.077], [3.508, 8.851, 13.385], [9.011, 8.585, 10.323], [0.336, 5.703, 15.359], [8.871, 4.536, 10.879], [0.946, 1.65, 8.686], [9.353, 7.286, 9.42], [2.76, 8.645, 8.455], [5.855, 1.137, 9.914], [4.073, 3.908, 13.791], [8.089, 6.135, 5.818], [7.242, 4.876, 6.464], [5.676, 8.008, 10.622], [4.396, 1.87, 9.984], [6.232, 7.453, 13.239], [6.336, 0.711, 5.562], [7.413, 3.82, 11.134], [3.265, 6.892, 11.121], [6.229, 2.314, 7.601], [9.991, 9.768, 12.493], [3.133, 2.576, 13.844], [0.662, 1.818, 7.075], [0.393, 9.435, 6.468], [3.767, 2.085, 8.536], [6.037, 2.273, 6.004], [2.039, 2.406, 6.499], [8.977, 3.139, 8.273], [6.831, 1.205, 8.602], [0.76, 9.407, 13.408], [0.237, 0.528, 6.169], [6.647, 10.227, 7.981], [4.456, 2.57, 5.863], [3.451, 2.866, 7.118], [8.848, 8.792, 11.908], [1.895, 8.942, 6.026], [2.709, 6.313, 12.531], [9.952, 2.892, 6.99], [6.951, 3.549, 5.492], [3.434, 4.455, 7.4], [9.718, 8.455, 5.875], [8.378, 7.651, 6.41], [5.537, 3.68, 13.085], [3.167, 4.796, 12.754], [3.227, 8.516, 6.881], [1.106, 6.318, 12.576], [3.425, 7.242, 13.678], [2.13, 9.133, 12.585], [3.613, 6.975, 6.554], [1.291, 9.914, 10.249], [4.752, 3.273, 10.667], [6.135, 9.835, 6.483], [8.772, 6.013, 10.209], [0.512, 7.299, 9.319], [5.57, 5.594, 11.22], [0.296, 9.447, 8.081], [5.799, 5.492, 6.858], [5.865, 4.054, 11.54], [3.108, 1.145, 10.635], [1.262, 0.229, 22.978], [5.097, 8.983, 22.499], [9.059, 0.244, 20.803], [10.393, 0.233, 24.451], [8.809, 5.247, 18.827], [9.099, 1.979, 24.079], [1.261, 7.229, 22.977], [9.099, 8.978, 24.081], [8.738, 9.403, 18.659], [9.479, 0.553, 16.322], [6.534, 1.869, 18.107], [4.044, 1.392, 19.13], [5.142, 7.232, 24.457], [4.284, 5.66, 16.872], [7.954, 0.229, 24.507], [5.126, 5.551, 20.236], [2.374, 1.979, 22.695], [10.088, 5.807, 20.394], [3.114, 5.313, 19.986], [8.284, 4.012, 16.754], [10.394, 7.232, 24.452], [7.953, 3.73, 24.506], [3.846, 8.978, 24.082], [6.51, 7.229, 22.983], [5.852, 6.904, 16.078], [10.346, 5.485, 22.494], [2.175, 0.201, 19.193], [7.622, 1.98, 22.695], [1.223, 9.362, 16.348], [1.078, 0.148, 20.914], [7.356, 3.832, 18.691], [1.261, 3.729, 22.978], [10.065, 8.988, 20.428], [7.953, 7.228, 24.508], [5.142, 0.231, 24.456], [7.622, 5.48, 22.694], [8.62, 2.341, 19.428], [7.676, 0.466, 19.375], [7.624, 8.979, 22.695], [5.142, 3.731, 24.458], [3.846, 5.479, 24.084], [5.7, 4.97, 18.267], [0.4, 3.87, 20.676], [3.847, 1.978, 24.084], [1.295, 2.108, 13.336], [1.192, 0.303, 14.158], [10.347, 8.984, 22.495], [5.096, 5.484, 22.5], [8.968, 7.396, 20.602], [10.393, 3.731, 24.45], [2.701, 3.73, 24.506], [4.524, 1.267, 16.17], [0.223, 0.692, 18.466], [10.379, 1.879, 20.376], [5.921, 9.827, 18.377], [6.511, 0.228, 22.984], [6.358, 10.499, 20.778], [1.755, 1.625, 16.39], [1.091, 7.257, 20.861], [2.702, 0.229, 24.506], [5.208, 8.864, 20.253], [10.346, 1.984, 22.493], [2.375, 8.98, 22.691], [4.465, 7.206, 18.989], [9.098, 5.479, 24.08], [6.51, 3.73, 22.983], [5.095, 1.985, 22.5], [1.885, 4.054, 18.845], [10.006, 7.556, 17.004], [2.701, 7.229, 24.505], [2.402, 7.309, 19.185], [2.374, 5.48, 22.693], [5.014, 0.852, 17.778], [6.496, 4.063, 20.567], [0.846, 5.859, 18.754], [0.436, 8.108, 14.326], [8.926, 7.39, 12.732], [0.0, 2.783, 14.651], [1.783, 2.19, 19.554], [4.324, 4.727, 15.144], [9.559, 4.706, 12.359], [2.588, 6.929, 17.045], [0.245, 3.684, 17.442], [7.722, 8.804, 15.336], [0.985, 8.878, 18.866], [10.048, 6.116, 13.499], [3.261, 9.143, 20.108], [3.591, 9.55, 14.813], [9.586, 5.14, 16.998], [6.14, 7.2, 20.869], [10.085, 9.709, 17.379], [0.044, 2.112, 16.337], [8.407, 6.084, 14.988], [7.39, 9.481, 12.097], [7.096, 7.3, 14.884], [3.232, 4.122, 17.494], [2.591, 0.023, 15.948], [0.953, 7.378, 16.033]]}, "structure_after_r2SCAN": {"cell_angstrom": [10.5, 10.5, 30.0], "elements": "O O Si Si O O O O O Si O O O Si Si Si O O Si O Si O O Si O Si O Si O O O O O O O Si Si O Si O Si Si Si O O O Si Si O Si O O O O Si O O Si O O O O O O Si O O O O O Si O Hf O O O O Hf Hf Hf O O O O O Hf O Hf O Hf O O O O Hf Hf O O Hf O O O Hf Hf Hf O O O O Hf O O Hf O O Hf Hf O O O O O O O O Hf O Hf O O O O Hf O O O Hf Hf O Hf O O Hf O Mo O O O O O O O O O O O O Ti O O Ti O Ti Ti O O Mo O Ti Ti", "tags": "01011100010100111110101100111011011000000010000101000001101110110101001122121222111121212111222212121112122211222112112212211112111212212221121211111111111111111111111111", "positions_angstrom": [[4.548, 9.423, 6.533], [9.534, 3.679, 9.736], [1.286, 8.733, 9.143], [1.502, 1.043, 10.167], [3.091, 10.319, 17.594], [4.6, 9.594, 12.567], [8.358, 1.677, 8.704], [8.595, 7.397, 7.997], [8.01, 4.345, 7.809], [4.585, 6.755, 10.437], [7.079, 8.586, 6.044], [0.807, 1.835, 11.414], [4.397, 6.359, 8.92], [4.321, 5.8, 7.424], [5.868, 8.758, 12.038], [3.347, 8.989, 13.392], [8.981, 8.652, 10.262], [0.109, 5.954, 15.389], [8.798, 4.59, 10.887], [0.946, 1.65, 8.686], [9.349, 7.318, 9.418], [2.76, 8.645, 8.455], [5.854, 1.169, 9.915], [3.92, 4.029, 13.813], [8.089, 6.135, 5.818], [7.242, 4.876, 6.464], [5.456, 8.114, 10.615], [4.388, 1.892, 9.991], [6.08, 7.588, 13.186], [6.336, 0.711, 5.562], [7.318, 3.934, 11.168], [3.087, 6.913, 11.057], [6.229, 2.314, 7.601], [9.829, 9.912, 12.431], [2.996, 2.684, 13.877], [0.662, 1.818, 7.075], [0.393, 9.435, 6.468], [3.767, 2.085, 8.536], [6.037, 2.273, 6.004], [2.039, 2.406, 6.499], [8.977, 3.139, 8.273], [6.831, 1.205, 8.602], [0.589, 9.6, 13.382], [0.237, 0.528, 6.169], [6.647, 10.227, 7.981], [4.456, 2.57, 5.863], [3.451, 2.866, 7.118], [8.724, 8.901, 11.828], [1.895, 8.942, 6.026], [2.554, 6.414, 12.508], [9.952, 2.892, 6.99], [6.951, 3.549, 5.492], [3.434, 4.455, 7.4], [9.718, 8.455, 5.875], [8.378, 7.651, 6.41], [5.388, 3.796, 13.117], [2.984, 4.888, 12.77], [3.227, 8.516, 6.881], [0.959, 6.472, 12.616], [3.314, 7.366, 13.603], [1.97, 9.281, 12.598], [3.613, 6.975, 6.554], [1.282, 9.92, 10.241], [4.711, 3.304, 10.678], [6.135, 9.835, 6.483], [8.743, 6.06, 10.207], [0.512, 7.299, 9.319], [5.425, 5.68, 11.27], [0.296, 9.447, 8.081], [5.799, 5.492, 6.858], [5.763, 4.141, 11.572], [3.105, 1.145, 10.63], [0.932, 0.642, 22.975], [4.767, 9.396, 22.496], [8.76, 0.628, 20.787], [10.064, 0.645, 24.448], [8.534, 5.559, 18.88], [8.769, 2.391, 24.076], [0.931, 7.642, 22.974], [8.769, 9.39, 24.078], [8.467, 9.79, 18.633], [9.265, 0.87, 16.276], [6.22, 2.236, 18.098], [3.728, 1.74, 19.035], [4.812, 7.644, 24.454], [4.015, 5.928, 16.824], [7.624, 0.641, 24.504], [4.83, 5.959, 20.243], [2.044, 2.392, 22.692], [9.799, 6.188, 20.399], [2.823, 5.7, 19.979], [7.972, 4.42, 16.79], [10.065, 7.644, 24.449], [7.624, 4.142, 24.502], [3.516, 9.39, 24.079], [6.181, 7.642, 22.98], [5.648, 7.102, 16.045], [10.017, 5.897, 22.491], [1.891, 0.595, 19.169], [7.292, 2.392, 22.692], [0.959, 9.622, 16.336], [0.777, 0.538, 20.89], [7.042, 4.192, 18.705], [0.932, 4.142, 22.975], [9.775, 9.368, 20.423], [7.623, 7.641, 24.505], [4.812, 0.643, 24.453], [7.293, 5.893, 22.691], [8.317, 2.715, 19.427], [7.386, 0.839, 19.37], [7.295, 9.391, 22.692], [4.813, 4.143, 24.454], [3.516, 5.891, 24.08], [5.392, 5.346, 18.276], [0.126, 4.26, 20.695], [3.517, 2.39, 24.081], [1.156, 2.315, 13.313], [1.011, 0.512, 14.114], [10.017, 9.396, 22.492], [4.766, 5.896, 22.497], [8.682, 7.778, 20.585], [10.064, 4.143, 24.447], [2.371, 4.142, 24.502], [4.312, 1.402, 16.086], [-0.056, 1.075, 18.426], [10.082, 2.269, 20.371], [5.664, 10.152, 18.378], [6.181, 0.641, 22.981], [6.054, 10.904, 20.77], [1.584, 1.837, 16.424], [0.794, 7.651, 20.841], [2.372, 0.641, 24.503], [4.888, 9.267, 20.272], [10.017, 2.396, 22.49], [2.045, 9.392, 22.688], [4.17, 7.612, 19.026], [8.768, 5.891, 24.077], [6.18, 4.142, 22.98], [4.765, 2.397, 22.496], [1.609, 4.42, 18.86], [9.708, 7.822, 16.996], [2.371, 7.641, 24.502], [2.121, 7.69, 19.159], [2.044, 5.892, 22.69], [4.754, 1.138, 17.742], [6.196, 4.464, 20.576], [0.551, 6.21, 18.736], [0.225, 8.322, 14.311], [8.801, 7.502, 12.648], [-0.105, 3.024, 14.655], [1.49, 2.568, 19.573], [4.131, 4.88, 15.155], [9.488, 4.776, 12.37], [2.339, 7.222, 17.043], [-0.023, 3.968, 17.457], [7.546, 8.983, 15.236], [0.686, 9.255, 18.843], [9.871, 6.252, 13.496], [2.943, 9.536, 20.115], [3.364, 9.633, 14.85], [9.343, 5.449, 17.061], [5.838, 7.61, 20.876], [9.833, 10.037, 17.372], [-0.115, 2.377, 16.349], [8.201, 6.258, 14.869], [7.249, 9.571, 11.964], [6.898, 7.475, 14.842], [2.954, 4.434, 17.506], [2.398, 0.224, 15.943], [0.674, 7.647, 16.043]]}, "run_times": ["melt and quench of 2 cells with the learned potential PET-MAD, 64 runs (170 atoms): 2,052 to 5,872 s each on 4 vCPUs (AMD EPYC, Intel Xeon).", "r²SCAN relaxation, 127 runs (170 atoms): 117 to 719 s each on 16 vCPUs (AMD EPYC, Intel Xeon).", "HSE06 single point, 4 runs (170 atoms): 478 to 1,026 s each on 16 vCPUs (AMD EPYC, Intel Xeon)."]}